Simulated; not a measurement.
{"series": "The resistivity of foreign atoms on the Al site 4e of Al4Ca", "what_changes": "the foreign element", "about": "These values are gathered from the members' own records, and the series may have further members that aren't given here. A pair of members is compared in the methods that have both. The methods disagree on it if two put it in opposite orders, each by more than any stated margin, and it's otherwise too close to tell if one is within that margin. Signs are counted likewise. A percentage is null where the mean size is within the margin. Agreement between methods doesn't show that they're right.", "quantities": [{"quantity": "the added resistivity in the dilute limit, in µΩ·cm per at.%, as a mean over directions", "methods_and_checks": ["The cold residual resistivity of a lone relaxed defect, by plane-wave PAW DFT, with no spin–orbit coupling. This method passed its lab check on elemental metals. The main method differed from the measured residual resistivities of 67 solutes and vacancies, in 12 elemental metals, by 30% on average, where our limit for passing is 35%. The 6 vacancies were off by a factor of 1.6 on average (5 too high), and the 12 solutes in cobalt by a factor of 1.6 on average (11 too low). The worst was a magnetic solute, too low by a factor of 4.9 in r²SCAN, but within a quarter in three other functionals. The main method differed from 6 less certain values, among them Ru's only two, by a factor of 2.3 on average. We found no measurement for Rh, Ir or a compound."], "members": [{"member": "C bound to a vacancy on the Al site 4e", "note": "A host atom has moved 0.88 Å from its site, so the name says only how the defect began, and the method is less reliable for it. Even the large cell's outer half moves by 0.04 Å (rms), where under 0.01 is usual, so the defect's resistivity and energy may depend on the cell.", "r²SCAN": 60.0, "PBEsol": 52.8, "RPBE": 58.1, "LAK": 61.7}, {"member": "N in a hole 3.6 Å from a vacancy on the Al site 4e", "note": "A host atom has moved 0.78 Å from its site, so the method is less reliable for it.", "r²SCAN": 45.1, "PBEsol": 37.9, "RPBE": 41.4, "LAK": 46.9}, {"member": "O in a hole 2.4 Å from a vacancy on the Al site 4e", "note": "A host atom has moved 0.77 Å from its site, so the method is less reliable for it.", "r²SCAN": 42.1, "PBEsol": 34.6, "RPBE": 38.3, "LAK": 43.1}, {"member": "Cl bound to a vacancy on the Al site 4e", "note": "A host atom has moved 0.77 Å from its site, so the name says only how the defect began, and the method is less reliable for it.", "r²SCAN": 30.5, "PBEsol": 25.1, "RPBE": 27.8, "LAK": 31.8}], "agreement": {"margin": 0.1, "all methods": {"on_each_member's_sign": {"agree": 4, "disagree": 0}, "on_each_pair's_order": {"agree": 6, "disagree": 0}}, "PBEsol against r²SCAN": {"on_each_member's_sign": {"agree": 4, "disagree": 0}, "on_each_pair's_order": {"agree": 6, "disagree": 0}, "mean_difference": -6.83, "mean_absolute_difference_as_percent_of_the_mean_size": 15.4, "mean_absolute_difference_in_changes_between_members_as_percent_of_their_mean_size": 6.9}, "RPBE against r²SCAN": {"on_each_member's_sign": {"agree": 4, "disagree": 0}, "on_each_pair's_order": {"agree": 6, "disagree": 0}, "mean_difference": -3.03, "mean_absolute_difference_as_percent_of_the_mean_size": 6.8, "mean_absolute_difference_in_changes_between_members_as_percent_of_their_mean_size": 7.3}, "LAK against r²SCAN": {"on_each_member's_sign": {"agree": 4, "disagree": 0}, "on_each_pair's_order": {"agree": 6, "disagree": 0}, "mean_difference": 1.45, "mean_absolute_difference_as_percent_of_the_mean_size": 3.3, "mean_absolute_difference_in_changes_between_members_as_percent_of_their_mean_size": 3.1}}}]}